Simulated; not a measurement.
{"formula": "LiMgGaF6", "space_group": "P4_2nm", "property": "band gap", "method": {"name": "HSE06, without phonons or spin–orbit coupling, but for the values that name the coupling", "program": "dft"}, "values": {"band_gap_eV": 8.76, "gap_type": "direct", "valence_top_at": "Γ", "conduction_bottom_at": "Γ", "least_direct_gap_eV": 8.76, "band_gap_with_spin_orbit_eV": 8.76}, "structure": {"cell": {"a": 4.594, "c": 8.95}, "sites": [["Li", "2a", 0, 0, 0], ["Mg", "2a", 0, 0, 0.3302], ["Ga", "2a", 0, 0, 0.6666], ["F", "4c", 0.1915, 0.1915, 0.5059], ["F", "4c", 0.1959, 0.1959, 0.8231], ["F", "4c", 0.208, 0.208, 0.1688]], "relaxed_in": "r²SCAN", "starting_structure": "a calculated one from the Alexandria database"}, "ground_state": {"method": "r²SCAN", "program": "dft", "energy_above_hull_meV_per_atom": 0, "band_gap_eV": 7.25, "magnetic_order": "none"}, "notes_on_the_results": {"notes": ["Spin–orbit coupling doesn't change the gap in r²SCAN on this structure, and so is taken not to change HSE06's."], "on_the_method": {"known_error": "In our tests on 19 halides to which it gave over 6 eV, HSE06 was 2 eV narrower than the measured gap on average."}}, "run_times": {"this_property": ["HSE06 single point (18 atoms, 32 k-points): 13 s on 16 vCPUs (Intel Xeon).", "r²SCAN+SOC single point with band energies (18 atoms, 75 k-points, with a search for the band edges over many further k-points): 25 s on 16 vCPUs (AMD EPYC).", "Together these used 10 vCPU-minutes.", "Of these, the runs added for a study of the band edges with spin–orbit coupling (methods run: r²SCAN+SOC) used 6.7 vCPU-minutes.", "A calculation may also rest on runs that weren't added for it."]}}